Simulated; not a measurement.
{"formula": "ScNi2Sn", "space_group": "Fm-3m", "property": "Mössbauer parameters", "of": {"nucleus": "119Sn"}, "method": {"name": "r²SCAN", "program": "dft", "known_error": "In our tests its isomer shifts missed 27 measured ones by 0.12 mm/s on average, and its splittings were typically a quarter off, and too large for tin(II)."}, "notes": ["The parameters are for atoms at rest.", "The isomer shift is against CaSnO₃ or SnO₂, from the density at the nucleus by a straight line that is fitted to measured shifts. How well it ranks similar crystals hasn't been tested.", "The values leave out spin–orbit coupling."], "structure": {"cell": {"a": 6.21}, "sites": [["Sc", "4a", 0, 0, 0], ["Ni", "8c", 0.25, 0.25, 0.25], ["Sn", "4b", 0.5, 0.5, 0.5]], "relaxed_in": "r²SCAN", "starting_structure": "a measured one from the Crystallography Open Database"}, "values": {"sites": {"Sn": {"isomer_shift_mm_per_s": 1.29, "quadrupole_splitting_mm_per_s": 0}}}, "ground_state": {"method": "r²SCAN", "program": "dft", "energy_above_hull_meV_per_atom": 4, "magnetic_order": "none"}, "notes_on_the_results": {"notes": ["By Löwdin's projections, Sn's valence shell holds 1.37 s and 3.39 p electrons. These counts move charge from anions to cations, so they compare only between sites with like neighbours, and to about 0.03 electron. In a few test crystals an s electron was worth about +3.6 mm/s of shift, and a p electron −0.4."]}, "run_times": {"this_property": ["r²SCAN single point with electric field gradients, 2 runs (4 atoms): 6 s (19×19×19 k-mesh) and 12 s (26×26×26 k-mesh) on 4 vCPUs (AMD EPYC).", "r²SCAN single point (4 atoms, 15×15×15 k-mesh): 6 s on 4 vCPUs (AMD EPYC).", "Together these used 96 vCPU-seconds."]}}